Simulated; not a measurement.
{"formula": "Nb5Mo4Mn", "space_group": "P4/mmm", "property": "magnetic ground state among collinear orders", "method": {"name": "r²SCAN", "program": "dft", "known_error": "On metals of V to Ni other than oxides and halides in our tests, it told rightly whether a magnet has a net moment or is an antiferromagnet in 82 of 96, made strong magnets' net moments 14% too large on average, and gave moments to 13 of 22 that have no magnetic order. Its competing phases and elements may have used any of our builds. Put on one zero, their energies agreed within 0.13 meV per atom in nine of ten, but about one magnetic run in fifty ended in another state."}, "notes": ["The moments are spins alone, and a site's is that within a sphere whose radius is about 0.4 of its atom's shortest bond.", "A label such as Nb3 counts that element's sites, in the structure's order.", "Plain r²SCAN's moments in the antiferromagnetic metals that we tested were about right where the measured ones are large, but 1 to 2 μB too high where those are about 2 μB or less. Plain r²SCAN also gives moments, small or large, to many metals that have no magnetic order."], "caution": "Some of these results are doubtful; see the notes after them.", "values": {"magnetic_order": "antiferromagnetic", "kind_of_order_is_decided_in_this_method": true, "net_moment_μB_per_formula_unit": 0.0, "site_moments_μB": {"Nb3": [0.53, -0.53], "Mo1": [0.03, -0.03], "Mo2": [0.06, -0.06], "Mn": [2.75, -2.75]}, "list_of_orders": [{"order": "parallel spins on Mn with Nb3 opposed", "energy_meV_per_magnetic_atom": 0}, {"order": "the ground state's order (spins opposed in none of the Mn–Mn pairs at 3.21 Å, none at 4.54 Å and all at 15.94 Å)", "energy_meV_per_magnetic_atom": 0.1}, {"order": "spins opposed in 1/4 of the Mn–Mn pairs at 3.21 Å, half at 4.54 Å and none at 15.94 Å", "energy_meV_per_magnetic_atom": 95}, {"order": "spins opposed in half of the Mn–Mn pairs at 3.21 Å, all at 4.54 Å and all at 15.94 Å", "energy_meV_per_magnetic_atom": 137}]}, "structure": {"cell": {"a": 3.212, "c": 15.95}, "sites": [["Nb", "1a", 0, 0, 0], ["Nb", "2g", 0, 0, 0.202], ["Nb", "2g", 0, 0, 0.4016], ["Mo", "2h", 0.5, 0.5, 0.1008], ["Mo", "2h", 0.5, 0.5, 0.3036], ["Mn", "1d", 0.5, 0.5, 0.5]], "relaxed_in": "r²SCAN", "starting_structure": "a calculated one from the Alexandria database"}, "ground_state": {"method": "r²SCAN", "program": "dft", "energy_above_hull_meV_per_atom": 32}, "notes_on_the_results": {"notes": ["By their coarse meshes of k-points, the list's energies can be several meV off.", "Spins are parallel out to 14.37 Å, and opposed in all of the Mn–Mn pairs at 15.95 Å and in none at 16.06 Å. The spins form alternating (001) layers, 15.9 Å apart.", "This is the lowest state found from ten collinear starts. The list's distances and energies, per Mn, are from rougher runs with fewer k-points, on the structure relaxed from parallel spins. With the two compared states relaxed and with the full k-points, this state lies 18.1 meV per Mn below the state whose large Mn spins are parallel. The list leaves out further states, from +144 up."]}}